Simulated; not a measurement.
{"formula": "BaAl2Ge2", "space_group": "Pnma", "property": "surface energy and work function", "of": {"face": "(0 0 1)", "termination": "Ba, with Ge at 0.20 Å beneath it as cut"}, "method": {"name": "r²SCAN on a slab", "program": "dft", "known_error": "In our r²SCAN tests, work functions were 0.2 eV too low on average and up to 0.7 (37 faces of 16 crystals), and five elements' mean surface energies within 21% of measurement; compounds' are untested."}, "notes": ["The surface stress is rough: in our test on one face of a metal, it went from 0.8 to 1.9 N/m with the mesh and the thickness.", "The cut breaks 13.7 Ba–Al (3.41 to 3.80 Å), 13.7 Ba–Ge (3.30 to 3.65 Å) and 4.6 Al–Ge (2.57 Å) bonds per nm², for the two new faces together.", "The slab is bare and stoichiometric. A learned potential (PET-OMat) chose its cut and starting positions, from which r²SCAN relaxed it. A reconstruction may have been missed, and no other thickness was tried."], "caution": "The crystal's structure or ground state is in some doubt; see the notes after the results.", "structure": {"cell": {"a": 10.271, "b": 4.272, "c": 10.99}, "sites": [["Ba", "4c", 0.2484, 0.25, 0.1752], ["Al", "4c", 0.0411, 0.25, 0.8833], ["Al", "4c", 0.1003, 0.25, 0.4528], ["Ge", "4c", 0.3527, 0.25, 0.4594], ["Ge", "4c", 0.4769, 0.25, 0.843]], "relaxed_in": "r²SCAN", "starting_structure": "a measured one from the Crystallography Open Database", "slab": {"atoms": 20, "thickness_A": 11.0, "surface_cell": {"a": 4.27, "b": 10.27, "gamma": 90.0}}}, "values": {"surface_energy_J_per_m2": 0.77, "work_function_eV": 2.91, "tensile_surface_stress_averaged_over_directions_N_per_m": 0.1, "outer_atoms_move_out_from_slab_middle_A": {"Ba": -0.09}}, "ground_state": {"method": "r²SCAN", "program": "dft", "energy_above_hull_meV_per_atom": 0, "magnetic_order": "none"}, "notes_on_the_results": {"notes": ["The remaining notes are on the crystal's structure and ground state.", "The ground state's bands, in r²SCAN, touch or overlap only slightly, and that functional can close a real gap."]}, "run_times": {"this_property": ["The learned potential PET-OMat, first guess at the structure, which DFT may not use (20 atoms): 7 s on 4 vCPUs (Intel Xeon).", "The learned potential PET-OMat, screening and relaxations of candidate slabs, 3 runs (at most 112 atoms): from 81 s (1 face) to 5.0 min (12 faces) on 16 vCPUs (AMD EPYC), summing to 9.4 min.", "r²SCAN relaxation in a fixed cell, 4 runs (cell with vacuum): from 31 s (20 atoms, 36 k-points, 4 steps) to 73 s (40 atoms, 36 k-points, 5 steps) on 16 vCPUs (AMD EPYC), summing to 4.1 min.", "r²SCAN single point, 7 runs: from 24 s (20 atoms, 455 k-points) to 91 s (40 atoms, 52 k-points, cell with vacuum) on 16 vCPUs (AMD EPYC), summing to 6.6 min.", "Together these used 5.4 vCPU-hours.", "These runs were for 4 cuts of its faces together."]}}